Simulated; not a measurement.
{"formula": "HfIn2", "space_group": "Pnma", "property": "electric field gradients and quadrupole couplings", "method": {"name": "r²SCAN", "program": "dft", "known_error": "In our tests on 74 crystals, 83 quadrupole couplings of various elements lay typically 10% from the measured ones, and within 25% four times in five, though small ones can be far off."}, "notes": ["The gradients are for atoms at rest. Vzz is the tensor's principal value of largest size. A coupling is the size of eQVzz/h, for the isotope's tabulated quadrupole moment Q (Stone, IAEA, INDC(NDS)-0833, 2021). A site's number counts its element's sites in the structure's order.", "Spin–orbit coupling is left out, which can move the gradients at and beside Hf and In. In our tests it moved some heavy elements' by next to nothing, and Bi's in Bi₂Se₃ by over half."], "caution": "Some of these results are doubtful; see the notes after them.", "structure": {"cell": {"a": 6.216, "b": 4.231, "c": 9.99}, "sites": [["Hf", "4c", 0.1137, 0.25, 0.1001], ["In", "4c", 0.1224, 0.25, 0.4318], ["In", "4c", 0.1532, 0.25, 0.768]], "relaxed_in": "r²SCAN", "starting_structure": "a calculated one from the Alexandria database"}, "values": {"sites": {"Hf": {"Vzz_1e21_V_per_m2": 6.93, "asymmetry": 0.85, "isotope": "177Hf", "quadrupole_coupling_size_MHz": 565, "highest_NQR_line_MHz": 112}, "In1": {"Vzz_1e21_V_per_m2": -11.1, "asymmetry": 0.1, "Vzz_axis": "towards a neighbouring Hf", "isotope": "115In", "quadrupole_coupling_size_MHz": 207, "highest_NQR_line_MHz": 34.4}, "In2": {"Vzz_1e21_V_per_m2": 17.0, "asymmetry": 0.14, "Vzz_axis": "at 83° to its shortest bond (to Hf)", "isotope": "115In", "quadrupole_coupling_size_MHz": 318, "highest_NQR_line_MHz": 52.9}}}, "ground_state": {"method": "r²SCAN", "program": "dft", "energy_above_hull_meV_per_atom": 24, "magnetic_order": "none"}, "notes_on_the_results": {"notes": ["By Löwdin's projections, In1's p orbital along the axis of Vzz holds 0.85 electrons, and the two across it 0.68 each on average; In2's p orbital along the axis of Vzz holds 0.56 electrons, and the two across it 0.79 each on average. These counts move charge from anions to cations, so they compare only between sites with like neighbours, and to about 0.03 electron. In our tests such counts followed large changes of a gradient, but not always those of about 10%.", "At Hf, a coarser mesh of k-points may change the gradient by up to a quarter, or by 0.04 × 10²¹ V/m² where it is small.", "Where the asymmetry is near 1, Vzz's sign and axis say little."]}, "run_times": {"this_property": ["r²SCAN single point with electric field gradients, 2 runs (12 atoms): 11 s (360 k-points) and 19 s (720 k-points) on 16 vCPUs (Intel Xeon).", "r²SCAN single point (12 atoms, 360 k-points): 35 s on 16 vCPUs (Intel Xeon).", "Together these used 17 vCPU-minutes."]}}